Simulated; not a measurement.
{"formula": "BaBe2MnF8", "space_group": "C2/m", "property": "magnetocrystalline anisotropy and orbital moments", "method": {"name": "r²SCAN with spin–orbit coupling, in the projected form, by second variation", "program": "dft", "known_error": "On insulators with first-row d³ or high-spin d⁵ ions in our tests, it missed the measured anisotropy by up to 0.35 meV per magnetic atom. On eight of those in the DFT code, second variation missed by up to 0.13 meV, which was half of that crystal's measured value, and gave the wrong sign for one with a tiny anisotropy. r²SCAN has no unique form for spins that can tilt. On 60 random magnets with small cells, in the DFT code but with older PAW data and coarser k-meshes, the spin–orbit part in its multicollinear form, which we trust less, differed from the projected form's by a median of 21%, and had the other sign for 6. In the projected form, second variation came within 10% of self-consistent runs for 56 of the 58 of those that had both."}, "notes": ["These values belong to the calculated collinear order, which may well not be the real one, and another order would have others.", "The anisotropy is for 0 K, and includes the dipolar energy.", "The remaining notes are on the crystal's structure and ground state.", "In our tests on five chlorides and bromides, the gap in r²SCAN with a U was up to 1.5 eV too narrow. We have tested no fluoride, whose gap may be several eV too narrow.", "r²SCAN+U can choose the wrong magnetic order, or give one to a crystal that really has none."], "caution": "Some of these results are doubtful; see the notes after them.", "values": {"anisotropy_constant_MJ_per_m3": 0.0076, "anisotropy_energy_meV_per_magnetic_atom": 0.008, "easy_axis": "[1 0 0.09]", "hard_axis": "c", "direction_is_clear_of_the_known_error": false, "spin_magnetisation_T": 0.35}, "structure": {"cell": {"a": 8.117, "b": 5.319, "c": 7.844, "beta": 94.68}, "sites": [["Ba", "2a", 0, 0, 0], ["Be", "4i", 0.3783, 0, 0.7206], ["Mn", "2c", 0, 0, 0.5], ["F", "4i", 0.2482, 0, 0.5709], ["F", "4i", 0.3139, 0, 0.9035], ["F", "8j", 0.0134, 0.2595, 0.2897]], "relaxed_in": "r²SCAN+U (U = 1.7 eV on Mn)", "starting_structure": "a calculated one from the Alexandria database"}, "ground_state": {"method": "r²SCAN+U", "program": "dft", "energy_above_hull_meV_per_atom": 36, "magnetic_order": "ferromagnetic", "kind_of_order_is_decided_in_this_method": false}, "notes_on_the_results": {"notes": ["Spin–orbit coupling is added to the collinear state by second variation. In r²SCAN the spin moments within atomic spheres are Mn 4.20 μB. This calculation leaves out the U, so its moments and gap differ from the ground state's. Without spin–orbit coupling, and on a rough k-mesh, the gap is about 4.0 eV.", "The easiest direction comes out as [1 0 0.09]. Spins along b cost 0.0080 meV per magnetic atom more, and along c, the hardest, 0.0309. The barrier between the first two is K = 0.0076 MJ/m³. K is less than semilocal functionals usually miss by in an insulator, so which direction is easier isn't settled.", "In meV per magnetic atom, the energy along b less that along [1 0 0.09] is made of −0.0021 from spin–orbit coupling in second variation and +0.0101 from the dipolar fields between the atoms (without a sample's shape). Half the change in each element's spin–orbit energy is Ba −0.0038, Be +0.0000, Mn +0.0102, F −0.0076. That splits what two elements cause together equally between them, and would add up to the first part if second order were exact.", "Orbital moments projected on orthogonalised (Löwdin) atomic orbitals are all under 0.002 μB.", "The anisotropy field 2|K|/M would be 0.055 T and the hardness 0.28, but no field, magnetic hardness or energy product is given as a value, since K's sign isn't settled.", "The elements' parts nearly cancel, so second variation may be far off a self-consistent result.", "The dipolar part is summed over the spin density of the run without spin–orbit coupling. It leaves out each atom's field on itself, taking an atom to be all the points that lie nearest to it. With touching spheres as the atoms, it would be −0.0037 meV per magnetic atom, in place of +0.0101.", "In its projected form, r²SCAN sees the spin density only along the direction that is being tested, so a tilt of the spins away from that direction has no exchange field.", "The finest k-mesh has 504 points, with a smearing of 0.05 eV. The directions are compared by their free energies at that smearing. The PAW data and the cutoff, of 627 eV, are the defaults of the DFT code.", "The remaining notes are on the crystal's structure and ground state.", "The magnetic order is undecided, since the lowest states are too close to rank with confidence.", "The gap depends on the order: in r²SCAN+U and on the same k-points, another state, with opposed spins and no net moment, has a gap that is 0.12 eV wider."]}, "run_times": {"this_property": ["r²SCAN single point (12 atoms, 63 k-points, spin-polarised): 27 s on 4 vCPUs (Intel Xeon).", "NumPy and SciPy, dipolar sum over the spin density: 7 s on 4 vCPUs (Intel Xeon).", "r²SCAN single point with force-theorem magnetic anisotropy, continued from the converged state (12 atoms, 63 k-points, 504-point k-mesh for the non-self-consistent bands, spin-polarised): 2.1 min on 4 vCPUs (Intel Xeon).", "Together these used 11 vCPU-minutes."]}}